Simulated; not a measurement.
{"formula": "RbSrGaF6", "space_group": "P312", "property": "band gap", "method": {"name": "HSE06, without phonons or spin–orbit coupling, but for the values that name the coupling", "program": "dft"}, "structure": {"cell": {"a": 5.904, "c": 5.675}, "sites": [["Rb", "1a", 0, 0, 0], ["Sr", "1d", "1/3", "2/3", 0.5], ["Ga", "1f", "2/3", "1/3", 0.5], ["F", "6l", 0.406, 0.0624, 0.6901]], "relaxed_in": "r²SCAN", "starting_structure": "a calculated one from the Alexandria database"}, "values": {"band_gap_eV": 8.1, "gap_type": "direct", "valence_top_at": "Γ", "conduction_bottom_at": "Γ", "least_direct_gap_eV": 8.1, "band_gap_with_spin_orbit_eV": 8.1}, "ground_state": {"method": "r²SCAN", "program": "dft", "energy_above_hull_meV_per_atom": 72, "band_gap_eV": 6.75, "magnetic_order": "none"}, "notes_on_the_results": {"notes": ["Spin–orbit coupling doesn't change the gap in r²SCAN on this structure, and so is taken not to change HSE06's."], "on_the_method": {"known_error": "In our tests on 19 halides to which it gave over 6 eV, HSE06 was 2 eV narrower than the measured gap on average."}}, "run_times": {"this_property": ["HSE06 single point (9 atoms, 4×4×4 k-mesh): 12 s on 16 vCPUs (Intel Xeon).", "r²SCAN+SOC single point with band energies (9 atoms, 4×4×4 k-mesh, with a search for the band edges over many further k-points): 22 s on 16 vCPUs (Intel Xeon).", "Together these used 9.1 vCPU-minutes.", "Of these, the runs added for a study of the band edges with spin–orbit coupling (methods run: r²SCAN+SOC) used 5.9 vCPU-minutes.", "A calculation may also rest on runs that weren't added for it."]}}